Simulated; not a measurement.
{"formula": "Sr6Bi2NS", "space_group": "Fm-3m", "property": "plasma frequency and Fermi velocity", "method": {"name": "r²SCAN+rVV10", "program": "The DFT code and BoltzTraP2 26.3.1", "known_error": "In our tests on 28 metals, its plasma frequencies missed the measured ones by 13% in the median and were mostly too high, most of all in the magnets Fe and FeSn, at 1.7 and 2.6 times the measured."}, "notes": ["BoltzTraP2 interpolated the bands from 75 irreducible k-points. The sums over the Fermi surface are at 300 K, without spin–orbit coupling. The plasma frequency is Drude's, unscreened. All electrons are taken to have one mean free path λ, which isn't calculated. Correlations that make electrons heavier are left out."], "structure": {"cell": {"a": 10.829}, "sites": [["Sr", "24e", 0.2358, 0, 0], ["Bi", "8c", 0.25, 0.25, 0.25], ["N", "4a", 0, 0, 0], ["S", "4b", 0.5, 0.5, 0.5]], "relaxed_in": "r²SCAN+rVV10", "starting_structure": "a calculated one from the Alexandria database"}, "values": {"plasma_frequency_eV": 2.75, "rms_fermi_velocity_1e5_m_per_s": 5.5, "resistivity_times_mean_free_path_1e-16_ohm_m2": 37.0}, "ground_state": {"method": "r²SCAN+rVV10", "program": "dft", "energy_above_hull_meV_per_atom": 94, "magnetic_order": "none"}, "notes_on_the_results": {"notes": ["On their own k-mesh, these sums have 0.30 states per eV and atom at the Fermi level.", "The remaining notes are on the crystal's structure and ground state.", "The crystal's relaxation began in space group I4/mmm with 10 atoms in the primitive cell, and ended within 0.03 Å of the higher symmetry of space group Fm-3m."]}, "run_times": {"this_property": ["r²SCAN+rVV10 single point with band energies (10 atoms, 5×5×5 k-mesh, bands at 30 k-points): 20 s on 4 vCPUs (AMD EPYC).", "r²SCAN+rVV10 single point with band energies, 2 runs (10 atoms, 5×5×5 k-mesh): 10 s (bands at 75 k-points) and 19 s (bands at 320 k-points) on 16 vCPUs (AMD EPYC).", "BoltzTraP2, band interpolation and Boltzmann transport, 2 runs (10 atoms, 6 bands): 3 s (30 irreducible k-points) and 3 s (75 irreducible k-points) on 4 vCPUs (Intel Xeon).", "Together these used 9.5 vCPU-minutes."]}}